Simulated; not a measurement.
{"formula": "KNa3Cu2P2", "space_group": "Pm", "property": "relaxed structure and formation energy", "method": {"name": "r²SCAN", "program": "dft", "known_error": "On compounds other than oxides and halides in our tests, it missed measured formation enthalpies by 0.06 eV per atom and volumes by 1.6% on average. Its competing phases and elements may have used any of our builds. Put on one zero, their energies agreed within 0.13 meV per atom in nine of ten, but about one magnetic run in fifty ended in another state."}, "notes": ["A learned potential took the relaxation's first steps, and DFT finished it. No distortion of lower symmetry was looked for, except any that an order of spins or orbitals brings, so the crystal may be unstable against one.", "The hull is built from a list of measured and predicted phases of these elements, in the same method. Most of those were relaxed by a learned potential and then loosely by DFT, which in a few left the potential's cell as it was.", "In our tests the cohesive energies of 22 transition metals missed by 0.4 eV per atom on average, and a compound carries its elements' errors in proportion.", "A label such as Na1 counts that element's sites, in the structure's order.", "The formation energy is relative to bcc K, bcc Na, fcc Cu and black P (measured enthalpies usually start from red P or else from white P, which lies higher).", "Our list of phases has no other structure of this formula, so none was compared."], "values": {"formation_energy_eV_per_atom": -0.434, "energy_above_hull_meV_per_atom": 27, "cohesive_energy_eV_per_atom": 2.76, "band_gap_eV": 0.87, "gap_is_direct": false, "least_direct_gap_eV": 1.2, "density_g_per_cm3": 2.91, "volume_Å3_per_atom": 21.2, "magnetic_order": "none", "dimensions_of_bonding": 3, "is_polar": true, "nearest_neighbours_Å": {"Cu–P": 2.22, "Na–P": 2.96, "Na–Na": 3.06, "K–Na": 3.12}, "neighbours": {"K": "6 Na at 3.12 to 3.63 Å, 4 P (1 at 3.19, 1 at 3.21 and 2 at 3.26 Å) and 4 Cu (2 at 3.25 and 2 at 3.29 Å)", "Na1": "4 P (1 at 2.96, 2 at 3.08 and 1 at 3.13 Å), 2 K at 3.12 and 3.63 Å, 4 Cu (2 at 3.31 and 2 at 3.56 Å) and 4 Na (2 at 3.33 and 2 at 3.34 Å)", "Na2": "4 Na (1 at 3.06, 2 at 3.33 and 1 at 3.62 Å), 4 Cu (2 at 3.19 and 2 at 3.29 Å), 4 P (1 at 3.22, 2 at 3.23 and 1 at 3.24 Å) and 2 K at 3.40 Å", "Na3": "4 P (1 at 2.97, 2 at 3.04 and 1 at 3.20 Å), 4 Na (1 at 3.06, 2 at 3.34 and 1 at 3.62 Å), 4 Cu (2 at 3.19 and 2 at 3.61 Å) and 2 K at 3.36 Å", "Cu": "2 P at 2.22 Å (179° apart), 2 Cu at 2.61 and 2.67 Å, 4 Na (2 at 3.19, 1 at 3.29 and 1 at 3.31 Å) and 2 K at 3.25 and 3.29 Å", "P1 and P2": "2 Cu at 2.22 Å (72 to 74° apart), 6 Na at 2.96 to 3.24 Å and 2 K at 3.19 to 3.26 Å"}, "lowest_mixture_of_other_formulas": [{"formula": "Na2CuP", "space_group": "Cmcm", "share_of_atoms": 0.75, "formation_energy_eV_per_atom": -0.468, "structure_is_from": "the Materials Project"}, {"formula": "K2CuP", "space_group": "Cmcm", "share_of_atoms": 0.25, "formation_energy_eV_per_atom": -0.439, "structure_is_from": "the Materials Project"}], "energy_above_that_mixture_meV_per_atom": 27}, "structure": {"cell": {"a": 5.546, "b": 5.277, "c": 5.972, "beta": 103.94}, "sites": [["K", "1a", 0, 0, 0], ["Na", "1a", 0.3582, 0, 0.6699], ["Na", "1b", 0.0891, 0.5, 0.3703], ["Na", "1b", 0.7329, 0.5, 0.6896], ["Cu", "2c", 0.553, 0.2529, 0.1894], ["P", "1a", 0.7849, 0, 0.4536], ["P", "1b", 0.317, 0.5, 0.923]], "relaxed_in": "r²SCAN", "before_relaxation": {"source": "a calculated one from the Open Quantum Materials Database", "space_group": "Pm", "cell": {"a": 5.635, "b": 5.335, "c": 5.847, "beta": 103.71}, "sites": [["K", "1a", 0, 0, 0], ["Na", "1a", 0.3562, 0, 0.6615], ["Na", "1b", 0.0702, 0.5, 0.376], ["Na", "1b", 0.7126, 0.5, 0.6992], ["Cu", "2c", 0.5432, 0.2525, 0.187], ["P", "1a", 0.7793, 0, 0.453], ["P", "1b", 0.2979, 0.5, 0.9229]]}}, "notes_on_the_results": {"notes": ["Through its 4 P, Na1 shares edges with 6 Na, and corners with 8 Na (Na–P–Na 118 to 131°). Through its 4 P, Na2 shares a face with 1 Na, edges with 2 Na, and corners with 13 Na (Na–P–Na 71 to 153°). Through its 4 P, Na3 shares a face with 1 Na, edges with 4 Na, and corners with 9 Na (Na–P–Na 71 to 153°). That count leaves out K and Cu.", "No moments survive from a start with parallel spins.", "The band gap is indirect, from the zone-boundary point k = (0.5, 0, −0.5) to Γ. The least direct gap lies at Γ. Here k is in the reciprocal axes of the conventional cell.", "At its size, the gap in r²SCAN is typically 20 to 40% too narrow, by our tests, and can be under half the real one."]}, "run_times": {"relaxation_and_ground_state": ["The learned potential PET-MAD, first guess at the structure, which DFT may not use (8 atoms): 16 s on 4 vCPUs (AMD EPYC).", "r²SCAN single point, 3 runs (8 atoms): from 21 s (60 k-points, spin-polarised) to 29 s (240 k-points) on 4 vCPUs (Intel Xeon), summing to 76 s.", "r²SCAN relaxation (8 atoms, 120 k-points, 5 steps): 10 s on 16 vCPUs (Intel Xeon).", "r²SCAN single point with band energies (8 atoms, 126 k-points, bands at 218 k-points): 13 s on 16 vCPUs (Intel Xeon).", "r²SCAN single point with band energies (8 atoms, 126 k-points, bands at 21 k-points): 19 s on 4 vCPUs (Intel Xeon).", "Together these used 14 vCPU-minutes."]}}